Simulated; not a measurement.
{"formula": "Y3Al5S12", "space_group": "Ia-3d", "property": "lattice thermal conductivity", "of": {"temperature_K": 300}, "method": {"name": "the phonons' Boltzmann equation with three-phonon, four-phonon and isotope scattering, and wave-like tunnelling between branches, on forces from r²SCAN", "program": "The DFT code, phono3py 4.13 and FourPhonon 1.3, with our own scripts for the force constants", "known_error": "Our test against measurement left out runs that failed such a check."}, "notes": ["The crystal is taken as perfectly ordered, and any mixing of its elements on one kind of site, as in a solid solution, would usually lower the conductivity, and greatly if their masses differ widely.", "Wavevectors q are in the reciprocal axes of the conventional cell.", "The remaining notes are on the crystal's structure and ground state.", "The gap in r²SCAN is typically 20 to 30% too narrow, by our tests."], "caution": "Some of these results are doubtful; see the notes after them.", "structure": {"cell": {"a": 14.869}, "sites": [["Y", "24c", 0.125, 0, 0.25], ["Al", "16a", 0, 0, 0], ["Al", "24d", 0.375, 0, 0.25], ["S", "96h", 0.0284, 0.0572, 0.6492]], "relaxed_in": "r²SCAN", "starting_structure": "a calculated one from the Alexandria database"}, "values": {"conductivity_W_per_m_K": null}, "ground_state": {"method": "r²SCAN", "program": "dft", "energy_above_hull_meV_per_atom": 0, "magnetic_order": "none"}, "notes_on_the_results": {"notes": ["The conductivity isn't settled, since the mesh of phonons is too coarse for it.", "The solution itself came to 2.96 W/(m K), as a mean over directions. That and the figures below may be far off, and count as no values. The force constants were fitted to the forces in 18 randomly displaced supercells, with Born charges found by perturbation theory with r²SCAN.", "The heat capacity is 1.76 MJ/(m³ K). In displacements as large as classical thermal motion's, the cubic forces are 17% of the harmonic ones. The strongest bonds set that figure, which says little of a loosely held atom. Over all the modes, most of which carry little heat, the phonons' widths are on average 1.6% of their frequencies. Four-phonon collisions make 3% of the scattering of those that carry the heat.", "Half of the heat is carried by phonons below 41 cm⁻¹, and nine tenths below 159, in a spectrum that reaches 518. Half is carried by free paths of over 64 nm, in modes that hold 0.30% of the heat capacity. Half is carried by phonons that are faster than 3.2 km/s, and half by those that live longer than 14 ps. These medians follow whichever modes still carry the heat, so more scattering can raise them.", "By frequency, in steps of 25 cm⁻¹ from zero, the shares of the heat are 25, 37, 16, 7, 3, 2, 2, 1, 2 and 1%, with 5% above 250. By branch, counted from the lowest at each wavevector, the first 6 carry 24, 34, 15, 1, 2 and 2%, and the other 234 together 22%.", "These are the 8 modes with the largest shares of the heat on this mesh of 125 wavevectors, each with its number of equivalent wavevectors, its frequency, speed and lifetime, and their joint share: branch 2 at q = (1/5, 1/5, 0), ×12, 24 cm⁻¹, 3.8 km/s, 59 ps, 16.3%; branch 3 at q = (1/5, 1/5, 0), ×12, 42 cm⁻¹, 6.4 km/s, 12 ps, 9.5%; branch 1 at q = (1/5, 1/5, 0), ×12, 20 cm⁻¹, 3.2 km/s, 44 ps, 8.7%; branch 2 at q = (2/5, 1/5, 1/5), ×24, 39 cm⁻¹, 3.4 km/s, 22 ps, 7.4%; branch 1 at q = (2/5, 1/5, 1/5), ×24, 37 cm⁻¹, 3.2 km/s, 18 ps, 5.5%; branch 3 at q = (2/5, 0, 0), ×6, 56 cm⁻¹, 5.8 km/s, 14 ps, 3.7%; branch 2 at q = (2/5, 0, 0), ×6, 34 cm⁻¹, 3.5 km/s, 32 ps, 3.4%; branch 1 at q = (2/5, 0, 0), ×6, 34 cm⁻¹, 3.5 km/s, 32 ps, 3.4%. The modes nearest Γ also stand for the longer waves that the mesh misses, so their shares, and those of the lowest frequencies, depend on the mesh.", "It would be 3% higher without four-phonon scattering, 11% higher with one isotope of each element, and the same by relaxation times. Tunnelling between modes gives 26% of it, or 0.76 W/(m K), which is left out of the shares of the heat above. Our own correction for the longest sound waves, which phono3py's mesh samples poorly, gives 14% of the conductivity. In grains of 100 nm, whose walls scatter every phonon, it is 2.05 W/(m K), or 69% as much. That includes 0.75 W/(m K) of tunnelling, which was calculated again with the walls' scattering added to the modes' widths. Of the heat in those grains, tunnelling aside, half is carried below 53 cm⁻¹ and nine tenths below 218, and the lowest three branches carry 57%. Tunnelling isn't calculated again for the mean values without four-phonon scattering and with one isotope of each element, but is held at 0.76 W/(m K).", "By the fitted force constants, the lowest optical mode at Γ is 71 cm⁻¹, with 58% of its kinetic energy on Y and 34% on S; and the lowest mode of the waves that double the cell, at N, is 49 cm⁻¹, moving the atoms mostly across the wavevector, with 45% of its kinetic energy on S, 41% on Y and 15% on Al. A mode can be low because its atoms are heavy, so these shares needn't show which atom is held most loosely.", "A separate calculation of its harmonic spectrum, by frozen waves, found no imaginary mode at its own wavevectors."]}, "run_times": {"this_property": ["Drawing of randomly displaced supercells: 5 s on 4 vCPUs (AMD EPYC).", "r²SCAN single point, 22 runs: from 54 s (240 atoms, 2 k-points) to 7.7 min (400 atoms, 4 k-points) on 16 vCPUs (Intel Xeon), summing to 69 min.", "r²SCAN DFPT permittivity and Born charges with their ground state (80 atoms, 3×3×3 k-mesh, further k-points of its own for the field's response): 95 s on 16 vCPUs (Intel Xeon).", "phono3py and FourPhonon, phonon Boltzmann transport with three-phonon scattering and randomly sampled four-phonon processes, after a fit of force constants to given forces (80 atoms, 125 three-phonon q-points): 16 min on 16 vCPUs (Intel Xeon).", "Together these used 23 vCPU-hours."]}}